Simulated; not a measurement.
{"formula": "Hf3Co8Ga", "space_group": "R3m", "property": "relaxed structure and formation energy", "method": {"name": "r²SCAN", "program": "dft", "known_error": "On magnetic metals in our tests, it missed measured formation enthalpies by 0.08 eV per atom and volumes by 2% on average. Its competing phases and elements may have used any of our builds. Put on one zero, their energies agreed within 0.13 meV per atom in nine of ten, but about one magnetic run in fifty ended in another state."}, "notes": ["A learned potential took the relaxation's first steps, and DFT finished it. No distortion of lower symmetry was looked for, except any that an order of spins or orbitals brings, so the crystal may be unstable against one.", "The values with spin–orbit coupling rest on a further run, with no atom moved and the spins started along c. All the others leave it out.", "The hull is built from a list of measured and predicted phases of these elements, in the same method. Most of those were relaxed by a learned potential and then loosely by DFT, which in a few left the potential's cell as it was.", "In our tests the cohesive energies of 22 transition metals missed by 0.4 eV per atom on average, and a compound carries its elements' errors in proportion.", "The states at the Fermi level are averaged over about 0.1 eV.", "A label such as Hf1 counts that element's sites, in the structure's order.", "The formation energy is relative to hcp Hf, ferromagnetic fcc Co (lower in r²SCAN than its usual form) and α-Ga.", "Our list of phases has no other structure of this formula, so none was compared.", "r²SCAN puts the magnetic metals Cr, Fe and Co too low in energy beside many of their compounds, so one that has been made can seem unstable, most of all where that element is among its competing phases. In our tests, the formation energies of CoSb, Co₂P, Zr₂Co, HfCo₂, FeGe, FeSi and Cr₃Si lay about 0.1 to 0.2 eV per atom above measured ones, but those of Pt's alloys with Cr or Fe (CrPt₃, FePt, FePt₃ and Fe₃Pt) lay about as far below.", "r²SCAN can give a metal moments that are too large, or that the real one lacks, and can choose the wrong order."], "values": {"formation_energy_eV_per_atom": -0.255, "energy_above_hull_meV_per_atom": 58, "cohesive_energy_eV_per_atom": 5.23, "band_gap_eV": 0.0, "states_at_fermi_level_per_eV_per_atom": 0.87, "unenhanced_sommerfeld_coefficient_mJ_per_K2_per_mol_of_atoms": 2.06, "density_g_per_cm3": 11.25, "volume_Å3_per_atom": 13.24, "magnetic_order": "ferromagnetic", "kind_of_order_is_decided_in_this_method": true, "net_moment_μB_per_formula_unit": 9.29, "formation_energy_with_spin_orbit_eV_per_atom": -0.258, "band_gap_with_spin_orbit_eV": 0.0, "states_at_fermi_level_with_spin_orbit_per_eV_per_atom": 0.89, "dimensions_of_bonding": 3, "is_polar": true, "nearest_neighbours_Å": {"Co–Co": 2.4, "Co–Ga": 2.75, "Hf–Co": 2.75}, "neighbours": {"Hf1": "12 Co (3 at 2.75, 3 at 2.81 and 6 at 2.88 Å), 3 Ga at 2.90 Å and 1 Hf at 3.01 Å", "Hf2": "12 Co (6 at 2.81, 3 at 2.84 and 3 at 2.86 Å) and 4 Hf (1 at 3.01 and 3 at 3.02 Å)", "Hf3": "12 Co (6 at 2.76, 3 at 2.86 and 3 at 2.95 Å), 1 Ga at 2.91 Å and 3 Hf at 3.02 Å", "Co1": "6 Co (3 at 2.40 and 3 at 2.43 Å), 3 Hf at 2.81 Å and 3 Ga at 2.82 Å [icosahedron]", "Co2": "6 Co (3 at 2.40 and 3 at 2.42 Å) and 6 Hf (3 at 2.84 and 3 at 2.86 Å) [icosahedron]", "Co3": "6 Co (1 at 2.40, 2 at 2.41 and 3 at 2.42 Å), 1 Ga at 2.75 Å and 5 Hf (2 at 2.81, 2 at 2.88 and 1 at 2.95 Å) [icosahedron]", "Co4": "6 Co (3 at 2.40, 2 at 2.42 and 1 at 2.43 Å), 4 Hf (1 at 2.75, 2 at 2.76 and 1 at 2.86 Å) and 2 Ga at 2.88 Å [icosahedron]", "Ga": "12 Co (3 at 2.75, 3 at 2.82 and 6 at 2.88 Å) and 4 Hf (3 at 2.90 and 1 at 2.91 Å)"}, "lowest_mixture_of_other_formulas": [{"formula": "Hf6Co23", "space_group": "Fm-3m", "share_of_atoms": 0.569, "formation_energy_eV_per_atom": -0.211, "structure_is_from": "the Materials Project"}, {"formula": "Co2HfGa", "space_group": "Fm-3m", "share_of_atoms": 0.333, "formation_energy_eV_per_atom": -0.457, "structure_is_from": "the Materials Project"}, {"formula": "HfCo", "space_group": "Pm-3m", "share_of_atoms": 0.098, "formation_energy_eV_per_atom": -0.412, "structure_is_from": "the Materials Project"}], "energy_above_that_mixture_meV_per_atom": 58}, "structure": {"cell": {"a": 4.826, "c": 23.633}, "sites": [["Hf", "3a", 0, 0, 0], ["Hf", "3a", 0, 0, 0.1274], ["Hf", "3a", 0, 0, 0.5096], ["Co", "3a", 0, 0, 0.3168], ["Co", "3a", 0, 0, 0.8166], ["Co", "9b", 0.1662, 0.8338, 0.3996], ["Co", "9b", 0.1659, 0.8341, 0.8997], ["Ga", "3a", 0, 0, 0.6327]], "relaxed_in": "r²SCAN", "before_relaxation": {"source": "a calculated one from the Alexandria database", "space_group": "R3m", "cell": {"a": 4.824, "c": 23.62}, "sites": [["Hf", "3a", 0, 0, 0], ["Hf", "3a", 0, 0, 0.1279], ["Hf", "3a", 0, 0, 0.5104], ["Co", "3a", 0, 0, 0.3159], ["Co", "3a", 0, 0, 0.8163], ["Co", "9b", 0.1668, 0.8332, 0.3999], ["Co", "9b", 0.1674, 0.8326, 0.9], ["Ga", "3a", 0, 0, 0.633]]}}, "notes_on_the_results": {"notes": ["The relaxed crystal is itself among the listed phases, one from Alexandria."]}, "run_times": {"relaxation_and_ground_state": ["The learned potential PET-OMat, first guess at the structure, which DFT may not use (12 atoms): 11 s on 4 vCPUs (AMD EPYC).", "r²SCAN single point, 12 runs: from 16 s (12 atoms, 64 k-points, spin-polarised) to 4.1 min (24 atoms, 128 k-points, spin-polarised, light settings) on 4 vCPUs, summing to 14 min.", "r²SCAN single point, 4 runs (spin-polarised): from 8 s (12 atoms, 256 k-points, light settings) to 47 s (24 atoms, 392 k-points) on 16 vCPUs (AMD EPYC), summing to 2.0 min.", "r²SCAN single point (24 atoms, 128 k-points, spin-polarised, light settings): 5 s on one H100 GPU.", "r²SCAN relaxation, 3 runs (12 atoms, 256 k-points, spin-polarised): from 88 s (7 steps) to 1.7 min (6 steps) on 4 vCPUs, summing to 4.7 min.", "r²SCAN relaxation (24 atoms, 128 k-points, spin-polarised, 5 steps): 5 s on one H100 GPU.", "r²SCAN single point, 5 runs (spin-polarised, light settings): from 29 s (12 atoms, 256 k-points) to 75 s (24 atoms, 128 k-points) on one H100 GPU, summing to 4.3 min.", "r²SCAN single point, 4 runs (spin-polarised, light settings): from 2.0 min (24 atoms, 128 k-points) to 5.9 min (12 atoms, 256 k-points) on 16 vCPUs (AMD EPYC), summing to 16 min.", "r²SCAN single point, with its SCF unconverged, 5 runs (spin-polarised, light settings): from 3.8 min (12 atoms, 256 k-points) to 10 min (24 atoms, 128 k-points) on 4 vCPUs, summing to 36 min.", "r²SCAN single point with band energies (12 atoms, 784 k-points, bands at 154 k-points, spin-polarised): 37 s on 16 vCPUs (AMD EPYC).", "r²SCAN single point with density of states (12 atoms, 108 k-points, 864-point k-mesh for the density of states, spin-polarised): 3.2 min on 4 vCPUs (AMD EPYC 7R43).", "r²SCAN+SOC single point with density of states (12 atoms, 108 k-points, 864-point k-mesh for the density of states): 25 min on 4 vCPUs (Intel Xeon Platinum 8259CL).", "Together these used 10 vCPU-hours and 4.5 min of an H100."]}}